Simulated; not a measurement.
{"material": "amorphous B₅₀Si₅₀ oxide", "family": "silicate glasses and oxynitrides", "design": {"base": "B", "second": "Si", "second_percent": 50, "third": null, "third_percent": 0, "fourth": null, "fourth_percent": 0, "nitrogen": 0}, "nominal_atomic_percent": {"B": 18.18, "O": 63.64, "Si": 18.18}, "method": "One cell of this glass, which learned potentials quenched from the melt and DFT then relaxed. One cell's values scatter about the glass's. Springs kept the hot anions from pairing. So fast a quench leaves more disorder than a real glass has, and the composition may really crystallise or unmix. VASP then calculated the cells in r²SCAN+rVV10 at one k-point, without spin. A learned potential proposes how the ions follow a strain or a field, and directions in which it slides are pinned. That can leave one cell's modulus a fifth too high. The moduli are Voigt's averages, an upper bound. Neighbours are counted within 1.32 times the cation's usual distance to its three nearest anions, and their means are over the cations. The mean bond length averages each kind of bond's median. The formation energy is from the elements' crystals and molecules, with no correction. The electrons' responses are plain r²SCAN's. The spectrum is of independent electrons on a finer mesh, with the empty bands raised by HSE06's shift. Tauc's line is fitted where α is 30,000 to 200,000 per cm, and no gap is given where it ends well below the cells' lowest transitions. The index is at 633 nm, from ε∞ in a finite field, with that spectrum's dispersion.", "check_against_measurements": {"summary": "Against measurements on dense films and bulk glasses of oxides and oxynitrides, this method's mean error, and its root-mean-square error in a change, were: density 1% low and 5% (45 cases); Young's modulus 18% low and 21% (29 cases); index 1% high and 3% (34 cases); dielectric constant κ 3% low and 37% (76 cases); Tauc gap 13% low and 23% (31 cases, and 1 with no value). Over amorphous materials of all sorts, they were 1% high and 2% for 50 bond lengths, and 1% high and 13% for 53 coordination numbers. No formation energy or thermal conductivity was compared.", "properties": {"density": {"bar": "met", "least_change_taken_as_resolved": "12%"}, "Young's modulus": {"bar": "missed, with an error in a change of 21% (23% among films), against a bar of 11% and 64% for predicting no change", "least_change_taken_as_resolved": "26%"}, "refractive index": {"bar": "missed, with an error in a change of 4.1% among films, against a bar of 3.5% and 19% for predicting no change", "least_change_taken_as_resolved": "7%"}, "dielectric constant κ": {"bar": "missed, with an error in a change of 37% (45% among films), against a bar of 15% and 90% for predicting no change", "least_change_taken_as_resolved": "57%"}, "Tauc gap": {"bar": "missed, with an error in a change of 23%, against a bar of 9% and 39% for predicting no change", "least_change_taken_as_resolved": "26%"}, "mean bond length": {"bar": "missed, with an error in a change of 2.7% among films, against a bar of 2% and 22% for predicting no change", "least_change_taken_as_resolved": "4%"}, "mean coordination number": {"bar": "missed, with an error in a change of 13% (15% among films), against a bar of 10% and 69% for predicting no change", "least_change_taken_as_resolved": "17%"}}}, "atoms_in_the_cell": {"B": 18, "O": 63, "Si": 18}, "density_g_per_cm3": 1.911, "youngs_modulus_gpa": 35.571, "mean_coordination": 3.5, "mean_bond_length_angstrom": 1.511, "formation_energy_ev_per_atom": -2.76, "bulk_modulus_gpa": 19.236, "shear_modulus_gpa": 14.923, "failures": [], "structure_from_the_learned_potential": {"cubic_cell_side_angstrom": 11.382, "positions_angstrom": {"B": [[1.662, 3.354, 6.411], [10.411, 0.782, 3.861], [9.183, 2.782, 4.796], [1.785, 8.069, 3.821], [0.917, 8.255, 6.03], [7.132, 6.183, 11.284], [7.953, 3.269, 2.635], [2.095, 10.862, 1.67], [9.972, 8.47, 5.344], [0.344, 9.251, 0.656], [10.145, 9.529, 8.679], [7.658, 10.056, 0.877], [7.249, 4.82, 9.152], [6.735, 6.074, 6.956], [6.385, 2.845, 0.778], [0.251, 3.666, 8.465], [0.873, 8.821, 9.692], [9.826, 3.143, 7.095]], "O": [[4.156, 10.209, 4.929], [3.128, 10.147, 7.384], [6.236, 4.768, 3.33], [7.876, 1.022, 8.992], [4.096, 5.731, 2.22], [7.085, 5.828, 8.259], [10.494, 4.09, 7.809], [9.945, 8.223, 4.01], [2.095, 0.832, 1.455], [11.332, 2.11, 0.672], [6.896, 9.211, 1.696], [9.727, 10.731, 8.235], [1.813, 7.862, 6.977], [10.958, 8.025, 6.194], [9.306, 8.555, 9.12], [8.599, 4.339, 2.063], [0.917, 7.624, 2.862], [0.765, 3.739, 5.454], [1.993, 5.217, 3.725], [2.806, 10.355, 2.715], [5.284, 11.161, 2.693], [2.877, 2.871, 6.052], [7.891, 7.239, 10.922], [8.155, 2.876, 3.922], [4.554, 0.878, 6.511], [10.849, 4.632, 3.332], [5.287, 3.043, 5.118], [6.647, 8.644, 9.083], [9.744, 11.076, 4.31], [1.424, 10.055, 0.819], [1.329, 8.849, 4.857], [9.907, 1.846, 7.549], [6.649, 5.101, 6.008], [9.966, 6.659, 1.957], [4.315, 5.52, 4.87], [0.28, 3.468, 9.807], [7.147, 2.506, 1.861], [8.951, 9.203, 5.887], [10.265, 1.996, 4.477], [11.301, 0.632, 2.847], [5.708, 9.896, 7.016], [7.229, 10.433, 4.213], [5.388, 3.769, 0.965], [0.12, 9.345, 8.689], [3.055, 7.58, 3.84], [10.714, 9.154, 1.587], [6.604, 2.255, 10.95], [0.264, 8.538, 10.887], [6.447, 7.38, 6.675], [2.198, 8.62, 9.453], [1.321, 2.876, 2.883], [7.107, 5.06, 10.493], [3.607, 1.231, 4.097], [9.135, 3.462, 5.967], [7.81, 11.251, 1.584], [4.295, 7.919, 8.062], [10.675, 4.592, 0.573], [6.441, 6.182, 1.071], [7.525, 3.544, 8.783], [8.067, 9.846, 10.996], [9.227, 2.708, 10.626], [1.392, 3.42, 7.751], [8.124, 0.275, 6.387]], "Si": [[3.949, 11.102, 3.602], [0.808, 1.668, 1.956], [10.039, 5.056, 1.988], [4.086, 2.018, 5.446], [0.888, 4.077, 3.864], [5.651, 4.597, 4.846], [6.768, 10.553, 2.677], [5.544, 5.106, 1.879], [10.69, 3.226, 11.079], [5.805, 8.443, 7.729], [8.875, 0.617, 7.789], [7.818, 2.367, 9.893], [4.384, 10.65, 6.473], [3.376, 6.013, 3.643], [10.71, 7.918, 2.631], [2.848, 8.644, 7.96], [7.96, 8.554, 10.012], [8.481, 10.604, 5.21]]}}, "structure_relaxed_by_dft": {"cubic_cell_side_angstrom": 11.407, "positions_angstrom": {"B": [[1.662, 3.348, 6.422], [10.433, 0.782, 3.877], [9.201, 2.788, 4.808], [1.78, 8.09, 3.818], [0.923, 8.28, 6.039], [7.162, 6.201, 11.308], [7.964, 3.266, 2.655], [2.093, 10.884, 1.698], [9.993, 8.485, 5.359], [0.326, 9.274, 0.665], [10.17, 9.563, 8.693], [7.69, 10.079, 0.875], [7.272, 4.828, 9.172], [6.734, 6.082, 6.966], [6.405, 2.857, 0.782], [0.252, 3.66, 8.489], [0.88, 8.857, 9.706], [9.84, 3.155, 7.112]], "O": [[4.194, 10.232, 4.94], [3.148, 10.173, 7.392], [6.251, 4.773, 3.332], [7.889, 1.022, 9.014], [4.117, 5.753, 2.222], [7.062, 5.825, 8.274], [10.519, 4.089, 7.833], [9.963, 8.231, 4.024], [2.097, 0.831, 1.483], [11.363, 2.119, 0.684], [6.926, 9.228, 1.702], [9.745, 10.763, 8.244], [1.832, 7.896, 6.982], [10.988, 8.056, 6.212], [9.331, 8.586, 9.134], [8.61, 4.343, 2.092], [0.902, 7.653, 2.859], [0.769, 3.758, 5.463], [2.003, 5.223, 3.715], [2.818, 10.38, 2.739], [5.304, 11.174, 2.688], [2.872, 2.863, 6.045], [7.918, 7.263, 10.943], [8.165, 2.868, 3.94], [4.566, 0.884, 6.521], [10.876, 4.642, 3.332], [5.289, 3.058, 5.128], [6.675, 8.658, 9.098], [9.766, 11.103, 4.338], [1.394, 10.078, 0.872], [1.328, 8.87, 4.858], [9.904, 1.853, 7.56], [6.657, 5.118, 6.007], [9.969, 6.664, 1.975], [4.322, 5.532, 4.866], [0.276, 3.477, 9.836], [7.158, 2.511, 1.87], [8.965, 9.22, 5.897], [10.281, 2.001, 4.484], [11.318, 0.631, 2.855], [5.731, 9.92, 7.035], [7.253, 10.457, 4.216], [5.413, 3.791, 0.965], [0.123, 9.385, 8.702], [3.049, 7.593, 3.832], [10.703, 9.156, 1.58], [6.634, 2.267, 10.977], [0.267, 8.585, 10.903], [6.454, 7.394, 6.689], [2.206, 8.65, 9.462], [1.313, 2.871, 2.909], [7.146, 5.078, 10.516], [3.629, 1.227, 4.103], [9.163, 3.479, 5.975], [7.838, 11.275, 1.597], [4.314, 7.947, 8.085], [10.673, 4.593, 0.578], [6.472, 6.2, 1.076], [7.575, 3.552, 8.811], [8.088, 9.871, 11.016], [9.258, 2.692, 10.654], [1.389, 3.398, 7.766], [8.13, 0.267, 6.403]], "Si": [[3.975, 11.121, 3.611], [0.807, 1.669, 1.969], [10.047, 5.061, 1.998], [4.095, 2.023, 5.453], [0.889, 4.09, 3.872], [5.659, 4.609, 4.847], [6.79, 10.568, 2.681], [5.565, 5.128, 1.88], [10.716, 3.226, 11.109], [5.826, 8.464, 7.746], [8.883, 0.618, 7.804], [7.847, 2.366, 9.918], [4.408, 10.677, 6.486], [3.382, 6.027, 3.64], [10.715, 7.93, 2.636], [2.865, 8.669, 7.971], [7.988, 8.577, 10.03], [8.497, 10.623, 5.226]]}}, "run_times": ["melt and quench on the learned potential PET-MAD-S 1.6, 6 runs (99 atoms): 2,762 to 7,239 s each on 4 vCPUs (AMD EPYC, Intel Xeon).", "r²SCAN+rVV10 relaxation in VASP, 6 runs (99 atoms): 215 to 716 s each on 16 vCPUs (AMD EPYC, Intel Xeon).", "r²SCAN response to a field in VASP, 4 runs (99 atoms): 740 to 1,401 s each on 16 vCPUs (AMD EPYC, Intel Xeon).", "r²SCAN response to a field in VASP (again, by damped steps, as the Born charges had missed their sum rule), 3 runs (99 atoms): 1,922 to 1,981 s each on 16 vCPUs (AMD EPYC).", "r²SCAN+rVV10 force constants in VASP, 4 runs (99 atoms): 458 to 884 s each on 16 vCPUs (AMD EPYC, Intel Xeon).", "r²SCAN+rVV10 elastic constants in VASP, 6 runs (99 atoms): 448 to 1,184 s each on 16 vCPUs (AMD EPYC, Intel Xeon).", "HSE06 levels in VASP, 4 runs (99 atoms): 83 to 124 s each on 16 vCPUs (AMD EPYC, Intel Xeon).", "r²SCAN optical spectrum in VASP, 4 runs (99 atoms): 341 to 618 s each on 16 vCPUs (AMD EPYC, Intel Xeon)."]}